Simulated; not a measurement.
{"formula": "YVF6", "space_group": "Fm-3m", "property": "relaxed structure and formation energy", "method": {"name": "r²SCAN+U (U = 1 eV on V)", "program": "dft", "known_error": "On oxides and halides with a U in our tests, it missed measured formation enthalpies by 0.03 eV per atom and volumes by 1% on average. Its competing phases and elements may have used any of our builds. Put on one zero, their energies agreed within 0.13 meV per atom in nine of ten, but about one magnetic run in fifty ended in another state."}, "notes": ["A learned potential took the relaxation's first steps, and DFT finished it. No distortion of lower symmetry was looked for, except any that an order of spins or orbitals brings, so the crystal may be unstable against one.", "The hull is built from a list of measured and predicted phases of these elements, in the same method. Most of those were relaxed by a learned potential and then loosely by DFT, which in a few left the potential's cell as it was.", "The energies of the metals with a U, and of O₂, F₂ and Cl₂, each have a shift that is fitted to measured formation enthalpies.", "In our tests on fluorides of Cr and Co, the method favoured the metal's higher valence by about 0.2 eV per metal atom, which bears on the energy above the hull.", "The formation energy is relative to hcp Y (ferromagnetic in r²SCAN, unlike the real metal; the moments lower that metal by about 40 meV per Y atom), V's fitted energy and F₂'s fitted energy.", "Our list of phases has no other structure of this formula, so none was compared.", "In our tests on five chlorides and bromides, the gap in r²SCAN with a U was up to 1.5 eV too narrow. We have tested no fluoride, whose gap may be several eV too narrow.", "r²SCAN+U can choose the wrong magnetic order, or give one to a crystal that really has none."], "caution": "Some of these results are doubtful; see the notes after them.", "structure": {"cell": {"a": 8.222}, "sites": [["Y", "4a", 0, 0, 0], ["V", "4b", 0.5, 0.5, 0.5], ["F", "24e", 0.2641, 0, 0]], "relaxed_in": "r²SCAN+U (U = 1 eV on V)", "before_relaxation": {"source": "a calculated one from the Open Quantum Materials Database", "space_group": "Fm-3m", "cell": {"a": 8.095}, "sites": [["Y", "4a", 0, 0, 0], ["V", "4b", 0.5, 0.5, 0.5], ["F", "24e", 0.2644, 0, 0]]}}, "values": {"formation_energy_eV_per_atom": -3.794, "energy_above_hull_meV_per_atom": 53, "band_gap_eV": 1.71, "gap_is_direct": false, "least_direct_gap_eV": 1.88, "density_g_per_cm3": 3.03, "volume_Å3_per_atom": 17.37, "magnetic_order": "ferromagnetic", "kind_of_order_is_decided_in_this_method": false, "net_moment_μB_per_formula_unit": 2.0, "dimensions_of_bonding": 3, "is_polar": false, "nearest_neighbours_Å": {"V–F": 1.94, "Y–F": 2.17}, "neighbours": {"Y": "6 F at 2.17 Å [YF₆ octahedron]", "V": "6 F at 1.94 Å [VF₆ octahedron]", "F": "1 V at 1.94 Å and 1 Y at 2.17 Å"}, "lowest_mixture_of_other_formulas": [{"formula": "VF3", "space_group": "R-3c", "share_of_atoms": 0.5, "formation_energy_eV_per_atom": -3.192}, {"formula": "YF3", "space_group": "Pnma", "share_of_atoms": 0.5, "formation_energy_eV_per_atom": -4.502, "structure_is_from": "the Materials Project"}], "energy_above_that_mixture_meV_per_atom": 53}, "notes_on_the_results": {"notes": ["Another state ties with parallel spins, which are shown by convention.", "The lowest orders that were compared lie within 1 meV per magnetic atom of each other, so in this method the crystal would order only below about 10 K, if at all, unless other pairs of spins couple more strongly.", "Through its 6 F, Y shares corners with 6 V. Through its 6 F, V shares corners with 6 Y.", "The relaxed crystal is itself among the listed phases, one from OQMD.", "The magnetic order is undecided, since the lowest states are too close to rank with confidence.", "The gap depends on the order: in r²SCAN+U and on the same k-points, another state, with opposed spins and no net moment, has a gap that is 0.12 eV wider.", "Occupations of the d shells' natural orbitals, out of 1 for each spin, with U = 1 eV on V: V, majority 0.99 × 2, 0.19 × 2, 0.11 and minority 0.17 × 2, 0.08, 0.07 × 2.", "The electrons with a U may settle in several states, and this is the lowest that a search found in this cell. The orbitals with a U have less symmetry than the starting structure, and the atoms were free to follow.", "The band gap is indirect, from X to Γ. Both edges of the gap belong to the majority spin. The least direct gap within one spin lies at X."]}, "run_times": {"relaxation_and_ground_state": ["The learned potential PET-OMat, first guess at the structure, which DFT may not use (8 atoms): 13 s on 4 vCPUs (AMD EPYC).", "r²SCAN+U single point, 2 runs (8 atoms, 4×4×4 k-mesh): 5 s (light settings) and 7 s (spin-polarised) on 4 vCPUs (AMD EPYC).", "r²SCAN+U search for the lowest filling of the orbitals, 2 runs (8 atoms, 16 k-points, spin-polarised, light settings): 4 to 19 s each on 4 vCPUs (AMD EPYC).", "r²SCAN+U single point, 8 runs (spin-polarised): from 7 s (8 atoms, 4×4×4 k-mesh) to 14 s (16 atoms, 32 k-points, light settings) on 4 vCPUs (AMD EPYC), summing to 77 s.", "r²SCAN+U relaxation, 2 runs (8 atoms, 4×4×4 k-mesh, spin-polarised): 12 s (6 steps) and 13 s (4 steps) on 4 vCPUs (AMD EPYC).", "r²SCAN+U relaxation, 3 runs (spin-polarised, 2 steps): from 9 s (8 atoms, 400 k-points) to 31 s (16 atoms, 200 k-points) on 16 vCPUs, summing to 51 s.", "r²SCAN+U single point with band energies (8 atoms, 400 k-points, bands at 60 k-points, spin-polarised): 9 s on 16 vCPUs (AMD EPYC).", "r²SCAN+U single point with band energies (8 atoms, 400 k-points, bands at 30 k-points, spin-polarised): 26 s on 4 vCPUs (AMD EPYC).", "Together these used 28 vCPU-minutes."]}}